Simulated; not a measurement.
{"formula": "CsEu2F8", "space_group": "Cmmm", "property": "magnetic ground state among collinear orders", "method": {"name": "r²SCAN", "program": "dft", "known_error": "On compounds whose moments are Eu's in our tests, it told rightly whether a magnet has a net moment or is an antiferromagnet in 40 of 65, gave a net moment to 25 of the 51 antiferromagnets, and gave moments to all 6 that have no magnetic order. Its competing phases and elements may have used any of our builds. Put on one zero, their energies agreed within 0.13 meV per atom in nine of ten, but about one magnetic run in fifty ended in another state."}, "notes": ["The moments are spins alone, and a site's is that within a sphere whose radius is about 0.4 of its atom's shortest bond.", "A label such as F2 counts that element's sites, in the structure's order.", "The polarisation is averaged over about 0.1 eV.", "r²SCAN can make the volume of a compound of divalent Eu 5% too small. It also binds trivalent Eu too weakly, by about 0.6 eV for each Eu atom beyond its usual error, in our test against measurement.", "r²SCAN can choose the wrong magnetic order in a metal."], "caution": "Some of these results are doubtful; see the notes after them.", "structure": {"cell": {"a": 6.989, "b": 11.525, "c": 4.444}, "sites": [["Cs", "2a", 0, 0, 0], ["Eu", "4j", 0, 0.3213, 0.5], ["F", "4i", 0, 0.276, 0], ["F", "4l", 0, 0.5, 0.2491], ["F", "8q", 0.1899, 0.1478, 0.5]], "relaxed_in": "r²SCAN", "starting_structure": "a guess, made by putting other elements into another crystal's structure, and relaxing or resizing it with learned potentials"}, "values": {"magnetic_order": "ferromagnetic", "kind_of_order_is_decided_in_this_method": false, "net_moment_μB_per_formula_unit": 11.0, "magnetisation_T": 0.72, "site_moments_μB": {"Eu": 5.73, "F2": -0.29, "F3": -0.06}, "spin_polarisation_at_fermi_level_percent": 100, "whole_band_gap_of_the_insulating_spin_eV": 4.58, "list_of_orders": [{"order": "parallel spins", "energy_meV_per_magnetic_atom": 0}, {"order": "spins opposed in half of the Eu–Eu pairs at 3.86 Å, none at 4.12 Å and none at 4.44 Å", "energy_meV_per_magnetic_atom": 0.5}, {"order": "spins opposed in all of the Eu–Eu pairs at 3.86 Å, none at 4.12 Å and none at 4.44 Å", "energy_meV_per_magnetic_atom": 1.3}, {"order": "spins opposed in all of the Eu–Eu pairs at 3.86 Å, all at 4.12 Å and none at 4.44 Å", "energy_meV_per_magnetic_atom": 23}, {"order": "spins opposed in none of the Eu–Eu pairs at 3.86 Å, all at 4.12 Å and all at 4.44 Å", "energy_meV_per_magnetic_atom": 43}]}, "ground_state": {"method": "r²SCAN", "program": "dft", "energy_above_hull_meV_per_atom": 7}, "notes_on_the_results": {"notes": ["By their coarse meshes of k-points, the list's energies can be several meV off.", "Its Eu has a moment of about 6 μB, which marks it as trivalent, or nearly so. The real trivalent ion has no moment in its ground state, since its orbital moment, which is left out here, cancels its spin. r²SCAN also puts its one empty majority-spin 4f level at or just above the Fermi level, which closes any real gap or makes it far too narrow.", "The magnetic order is undecided, since the lowest states are too close to rank with confidence. One of them has opposed spins and no net moment, and the values are for another. The pairs that F bridges at over 140° are Eu–F–Eu at 4.44 Å (154°).", "This is the lowest state found from 13 collinear starts. The list's distances and energies, per Eu, are from rougher runs with fewer k-points, on the structure relaxed from parallel spins. With the full k-points, and relaxed only where that promised a gain, the best other state lies 0.5 meV per Eu higher. The list leaves out further states, from +24 up.", "It is a half-metal, with its gap in the minority spin. r²SCAN puts europium's filled 4f states too high, which often closes a gap, and then makes its magnetic order and spin polarisation unreliable. In that functional the crystal's electrons nearly fill whole bands, so the real one may well be a semiconductor."]}}